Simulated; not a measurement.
{"formula": "ScRhSn4", "space_group": "I4/mcm", "property": "electric field gradients and quadrupole couplings", "method": {"name": "r²SCAN", "program": "dft", "known_error": "In our tests on 74 crystals, 83 quadrupole couplings of various elements lay typically 10% from the measured ones, and within 25% four times in five, though small ones can be far off."}, "notes": ["The gradients are for atoms at rest. Vzz is the tensor's principal value of largest size. A coupling is the size of eQVzz/h, for the isotope's tabulated quadrupole moment Q (Stone, IAEA, INDC(NDS)-0833, 2021).", "Spin–orbit coupling is left out, which can move the gradients at and beside Sn. In our tests it moved some heavy elements' by next to nothing, and Bi's in Bi₂Se₃ by over half.", "The remaining notes are on the crystal's structure and ground state.", "r²SCAN puts grey tin, the reference for Sn, about 0.1 eV per atom too far below white tin, the metal (against the real difference in Mehl et al., arXiv:2010.07168). So a metal's formation energy can be about 0.1 eV too high for each Sn atom, as our fit to measured intermetallics also finds, with a wide scatter. That changes its energy above the hull only where elemental Sn is a competing phase."], "caution": "Some of these results are doubtful; see the notes after them.", "values": {"sites": {"Sc": {"Vzz_1e21_V_per_m2": -2.42, "asymmetry": 0.0, "Vzz_axis": "along c (towards a neighbouring Rh)", "isotope": "45Sc", "quadrupole_coupling_size_MHz": 12.9, "highest_NQR_line_MHz": 2.75}, "Rh": {"Vzz_1e21_V_per_m2": null}, "Sn": {"Vzz_1e21_V_per_m2": 13.8, "asymmetry": 0.03}}}, "structure": {"cell": {"a": 6.442, "c": 13.135}, "sites": [["Sc", "4a", 0, 0, 0.25], ["Rh", "4c", 0, 0, 0], ["Sn", "16l", 0.1677, 0.6677, 0.1104]], "relaxed_in": "r²SCAN", "starting_structure": "a calculated one from the Alexandria database"}, "ground_state": {"method": "r²SCAN", "program": "dft", "energy_above_hull_meV_per_atom": 92, "magnetic_order": "none"}, "notes_on_the_results": {"notes": ["In 10²¹ V/m², Vzz comes out as −0.38 (asymmetry 0.00) at Rh. That isn't given as a value, since it changes much with the k-points.", "At Sn, a coarser mesh of k-points may change the gradient by up to a quarter, or by 0.04 × 10²¹ V/m² where it is small."]}, "run_times": {"this_property": ["r²SCAN single point with electric field gradients (12 atoms, 800 k-points): 13 s on 16 vCPUs (Intel Xeon).", "r²SCAN single point with electric field gradients (12 atoms, 392 k-points): 28 s on 4 vCPUs (Intel Xeon).", "Together these used 5.3 vCPU-minutes."]}}